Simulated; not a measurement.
{"formula": "Ba3CaSi2", "space_group": "Ibam", "property": "point defect", "of": {"defect": "interstitial Ba"}, "method": {"name": "HSE06 supercell at one k-point, with the atoms held where r²SCAN left them after a search in PBEsol, and corrected for its size", "program": "VASP 6.6.1, with our DFT code for the band gap and the permittivities, and pydefect 0.10.1 for the correction"}, "notes": ["Only its likeliest places were calculated, so a lower one may have been missed. Only the nearest neighbours are listed, so longer bonds may be left out.", "A shallow level's depth isn't the hybrid's own, since the model takes its mass and permittivity from the study in r²SCAN."], "caution": "Some of these results are doubtful; see the notes after them.", "structure": {"cell": {"a": 7.693, "b": 16.066, "c": 7.276}, "sites": [["Ba", "4a", 0, 0, 0.25], ["Ba", "8j", 0.204, 0.313, 0], ["Ca", "4b", 0.5, 0, 0.25], ["Si", "8j", 0.2225, 0.6131, 0]], "relaxed_in": "r²SCAN", "starting_structure": "a calculated one from the Alexandria database"}, "values": {"host_band_gap_eV": 0.34, "stable_charges": [2, 1, 0], "further_charges_may_be_stable": true, "transition_levels": [{"charges": "+2/+1", "above_valence_band_eV": 0.34, "below_conduction_band_eV": 0.0, "kind": "shallow donor"}, {"charges": "+1/0", "above_valence_band_eV": 0.34, "below_conduction_band_eV": 0.0, "kind": "shallow donor"}]}, "ground_state": {"method": "r²SCAN", "program": "our DFT code", "energy_above_hull_meV_per_atom": 44, "magnetic_order": "none"}, "notes_on_the_results": {"notes": ["Charges from +2 to 0 were calculated, in a supercell of 48 atoms whose images lie 10.6 Å apart. There, at one mean-value k-point, away from Γ, VASP relaxed seven defect structures with PBEsol, and then, with r²SCAN, the best at each charge that the defect held. A relaxation stops, often at its first step in the second functional, once it is predicted to gain under 4 meV more in the first or 8 meV in the second, and that gain is counted. One that runs out of steps may have up to 50 meV left. The size correction (after Kumagai and Oba) uses a static permittivity of 21 to 63 by axis, from our DFT code's perturbation theory with r²SCAN. That functional gives this crystal a direct gap of only 0.15 eV, so the permittivity is a rough one, from a coarse k-mesh that avoids the points of high symmetry.", "VASP then ran HSE06 on three of the defect's structures and on the perfect cell, with the atoms held. Those are the states that were stable in r²SCAN or might become so, and the hybrid hasn't tested any other charge. The valence-band top is the perfect cell's highest level, moved by r²SCAN's step from its k-point to the true top, and the gap of 0.3 eV is HSE06's by our DFT code.", "As the Fermi level rises through the gap, the defect's charge goes from +2 to +1, then 0. (+2/+1) is shallow: no deeper state of its electron was found, and a hydrogen-like model with a calculated band mass of 0.19 free-electron masses binds it by under 0.01 eV. (+1/0) is shallow: no deeper state of its electron was found, and a hydrogen-like model with a calculated band mass of 0.19 free-electron masses binds it by under 0.01 eV. No negative state was found to be stable in the gap.", "Counting from the valence-band top, the study from r²SCAN's energies, in the same gap, has (+2/+1) shallow, under 0.01 eV from the conduction-band bottom by a hydrogen-like model; (+1/0) shallow, under 0.01 eV from the conduction-band bottom by a hydrogen-like model.", "At a charge of +2, it has 4 Si at 3.35 to 3.37 Å, 5 Ba at 3.39 to 4.03 Å and 1 Ca at 4.08 Å, and 2 Ba atoms have moved 0.7 Å away from it.", "No run was made at a negative charge, since the search stops where PBEsol shows no level of the defect's own for more electrons, so such a state isn't ruled out.", "The remaining notes are on the crystal's structure and ground state.", "In r²SCAN, a gap as narrow as this crystal's is often half the real one, or less."], "on_the_method": {"known_error": "This sort of defect wasn't checked systematically, but donors' levels deeper than 0.1 eV were 0.3 eV from measured ones on average, and anion vacancies' 0.5 eV."}}, "run_times": {"this_property": ["Our DFT code, r²SCAN single point, 2 runs (12 atoms): 5 s (24 k-points) and 9 s (96 k-points) on 4 vCPUs (AMD EPYC).", "Our DFT code, HSE06 single point with band energies, 3 runs (12 atoms, 32 k-points): from 2.4 min to 3.3 min (both of those: bands at 4 k-points) on 16 vCPUs, summing to 8.3 min.", "Our DFT code, r²SCAN single point with band energies (12 atoms, 48 k-points, bands at 4 k-points): 17 s on 4 vCPUs (Intel Xeon).", "Our DFT code, r²SCAN DFPT permittivity and Born charges with their ground state (12 atoms, 16 k-points): 2.3 min on 16 vCPUs (AMD EPYC).", "Our DFT code, r²SCAN DFPT Γ-point phonons with their ground state (12 atoms, 16 k-points): 9.3 min on 16 vCPUs (Intel Xeon).", "pydefect, finite-size charge corrections, 9 runs: 2 to 3 s each on 4 vCPUs (AMD EPYC), summing to 20 s.", "Its runs, timed or not, include those on the perfect crystal, and the semilocal search for the defect's structures."]}}